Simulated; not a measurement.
{"formula": "CrZr3S8", "space_group": "R-3m", "property": "lattice thermal conductivity", "of": {"temperature_K": 600}, "method": {"name": "the phonons' Boltzmann equation with three-phonon, four-phonon and isotope scattering but none by electrons or spins, and wave-like tunnelling between branches, on forces from r²SCAN+rVV10", "program": "The DFT code, phono3py 4.13 and FourPhonon 1.3, with our own scripts for the force constants", "known_error": "In our test on six metals, against the lattice's part in published calculations that have the electrons' scattering, three came within 15% and three were about 2 to 4 times too high, and four carbides and nitrides that we checked for their high values were 4 to 9 times too high."}, "notes": ["The crystal is taken as perfectly ordered, and any mixing of its elements on one kind of site, as in a solid solution, would usually lower the conductivity, and greatly if their masses differ widely.", "The conductivity is a mean over directions, for the perfect lattice as it is at 0 K, whether or not that survives to this temperature.", "The force constants were fitted to the forces in 46 randomly displaced supercells, without the long-range forces of Born charges, which need a gap.", "Across weak bonds the value is the least sure: in three layered crystals, other random supercells moved it by 11 to 24%, and the ratio of the best direction to the worst by up to 37%.", "The forces are those of the antiferromagnetic state that was calculated, at 0 K. Heat that the spins carry is left out, and so is their scattering of phonons. That scattering would lower the lattice's part, above all where the spins are disordered.", "The strongest bonds set the cubic forces' share, which says little of a loosely held atom.", "The carriers' medians are weighted by the heat that each mode carries, and that of the free path needn't be the product of the other two. These medians follow whichever modes still carry the heat, so more scattering can raise them.", "The carriers' speed along a direction is only its part that way, and the figures that name no direction are of the mean.", "Branches are counted from the lowest at each wavevector.", "The phonons' mesh has 729 wavevectors, and a listed mode's share of the heat is that of all its equivalent wavevectors together. The modes nearest Γ also stand for the longer waves that the mesh misses, so their shares, and those of the lowest frequencies, depend on the mesh. The four-phonon rates are sampled at random, so the lifetime and share of a mode that is scattered mostly that way can be far off.", "Tunnelling between branches is in the conductivity, and is left out of the shares of the heat and of the medians.", "An element's sites are numbered in the order in which the structure lists them.", "The heat capacity and the diffusivity too are the vibrations' alone.", "The supercells' electrons are smeared by 0.2 eV, which weakens any anomaly that comes from the Fermi surface.", "Wavevectors q are in the reciprocal axes of the conventional cell.", "The remaining notes are on the crystal's structure and ground state.", "Without a U, r²SCAN+rVV10 can turn an insulating sulfide or selenide with moments into a metal, as r²SCAN did GaV₄S₈ in our tests, though most such metals had no gap in HSE06 either.", "r²SCAN+rVV10 can give a metal moments that are too large, or that the real one lacks, and can choose the wrong order."], "caution": "Some of these results are doubtful; see the notes after them.", "values": {"conductivity_W_per_m_K": 2.4, "conductivity_by_axis_W_per_m_K": {"a": 3.1, "b": 3.1, "c": 1.1}, "isotopically_pure_conductivity_W_per_m_K": 2.4, "conductivity_in_100_nm_grains_W_per_m_K": 1.8, "conductivity_by_axis_within_one_100_nm_grain_W_per_m_K": {"a": 2.3, "b": 2.3, "c": 0.77}, "frequency_below_which_heat_is_carried_in_100_nm_grains_cm-1": {"50%": 39, "90%": 112}, "percent_of_heat_by_the_lowest_three_branches_in_100_nm_grains": 72, "lattice_thermal_diffusivity_mm2_per_s": 1.3, "isochoric_heat_capacity_MJ_per_m3_K": 1.84, "heat_carriers": {"median_free_path_nm": 30, "median_speed_km_per_s": 3.0, "median_lifetime_ps": 8.6, "percent_of_heat_capacity_that_carries_half_the_heat": 0.71}, "heat_carriers_along_the_best_direction": {"median_speed_km_per_s": 2.9, "median_lifetime_ps": 8.2, "percent_of_heat_capacity_that_carries_half_the_heat": 0.38}, "heat_carriers_along_the_worst_direction": {"median_speed_km_per_s": 2.1, "median_lifetime_ps": 11, "percent_of_heat_capacity_that_carries_half_the_heat": 0.16}, "frequency_below_which_heat_is_carried_cm-1": {"50%": 35, "90%": 105}, "percent_of_heat_by_frequency_cm-1": {"0 to 20": 8, "20 to 40": 54, "40 to 60": 16, "60 to 80": 6, "80 to 100": 4, "100 to 120": 7, "over 120": 5}, "percent_of_heat_by_branch": {"1": 24, "2": 26, "3": 29, "4": 4, "5": 3, "6": 3, "7 to 36": 12}, "modes_that_carry_the_most_heat": [{"branch": 3, "at": "q = (1/9, 0, 0)", "equivalent_wavevectors": 6, "frequency_cm-1": 33, "speed_km_per_s": 5.5, "lifetime_ps": 23, "percent_of_heat": 7.1}, {"branch": 3, "at": "q = (1/9, 0, 1/3)", "equivalent_wavevectors": 6, "frequency_cm-1": 35, "speed_km_per_s": 5.3, "lifetime_ps": 23, "percent_of_heat": 5.9}, {"branch": 3, "at": "q = (0, 1/9, 1/3)", "equivalent_wavevectors": 6, "frequency_cm-1": 34, "speed_km_per_s": 5.2, "lifetime_ps": 20, "percent_of_heat": 5.3}, {"branch": 2, "at": "q = (1/9, 0, 0)", "equivalent_wavevectors": 6, "frequency_cm-1": 20, "speed_km_per_s": 3.4, "lifetime_ps": 24, "percent_of_heat": 2.7}, {"branch": 2, "at": "q = (0, 1/9, 1/3)", "equivalent_wavevectors": 6, "frequency_cm-1": 21, "speed_km_per_s": 3.3, "lifetime_ps": 24, "percent_of_heat": 2.5}, {"branch": 3, "at": "q = (0, 0, 1/3)", "equivalent_wavevectors": 2, "frequency_cm-1": 20, "speed_km_per_s": 3.0, "lifetime_ps": 68, "percent_of_heat": 2.5}, {"branch": 2, "at": "q = (1/9, 0, 1/3)", "equivalent_wavevectors": 6, "frequency_cm-1": 21, "speed_km_per_s": 3.3, "lifetime_ps": 19, "percent_of_heat": 2.0}, {"branch": 2, "at": "q = (1/9, 0, 1)", "equivalent_wavevectors": 6, "frequency_cm-1": 34, "speed_km_per_s": 4.5, "lifetime_ps": 14, "percent_of_heat": 2.0}], "heat_capacity_weighted_anharmonic_linewidth_percent_of_frequency": 6.4, "cubic_forces_at_classical_thermal_displacements_percent_of_harmonic": 27, "four_phonon_percent_of_heat_carrying_phonons_scattering": 15, "tunnelling_percent_of_conductivity": 9}, "structure": {"cell": {"a": 7.206, "c": 17.579}, "sites": [["Cr", "3a", 0, 0, 0], ["Zr", "9e", 0.5, 0, 0], ["S", "6c", 0, 0, 0.2494], ["S", "18h", 0.1591, 0.8409, 0.0802]], "relaxed_in": "r²SCAN+rVV10", "starting_structure": "a guess, made by putting other elements into a known structure and scaling its cell"}, "ground_state": {"method": "r²SCAN+rVV10", "program": "dft", "energy_above_hull_meV_per_atom": 114, "magnetic_order": "antiferromagnetic", "kind_of_order_is_decided_in_this_method": false}, "notes_on_the_results": {"notes": ["Its phonons live so long that scattering by electrons, which is left out, may well dominate. So the conductivity may be several times too high, and fall too fast with temperature.", "In r²SCAN+rVV10 the crystal has no gap, or one of under 0.1 eV. Heat that electrons carry, which is most of a good metal's, is left out, and so is their scattering of phonons. In our test, InAs, InSb and black phosphorus, whose calculated gaps are under 0.1 eV, came within 13% of their measured conductivities. Cu, TiC and θ-TaN came within 15% of the lattice's part in published calculations that have that scattering, but W was 4 times as high. Al was about 2 to 3.5 times as high as published even without it. TiN, HfN, TaC and NbC, which were checked for their high values, were 4 to 9 times as high as published lattice parts.", "The conductivity would be 20% higher without four-phonon scattering, and 7% lower in the relaxation-time approximation.", "Our own correction for the longest sound waves, which phono3py's mesh samples poorly, gives 12% of the conductivity.", "The grains' walls are taken to scatter every phonon. The conductivity in grains includes 0.21 W/(m K) of tunnelling, which was calculated again with the walls' scattering added to the modes' widths. The values by axis within one grain include tunnelling.", "Tunnelling isn't calculated again for the mean values without four-phonon scattering and with one isotope of each element, but is held at 0.21 W/(m K).", "By the fitted force constants, the lowest optical mode at Γ is 68 cm⁻¹, moving the atoms mostly along c, with 81% of its kinetic energy on Zr and 19% on S (12% on S2); and the lowest mode of the waves that double the cell, at q = (0, 0, 3/2), is 17 cm⁻¹, moving the atoms mostly perpendicular to c, with 48% of its kinetic energy on Zr and 44% on S (33% on S2 and 11% on S1). Under 40 cm⁻¹ the fit can be off by tens of cm⁻¹, and can hide a weak instability. A mode can be low because its atoms are heavy, so these shares needn't show which atom is held most loosely.", "At 600 K its phonons are strongly damped. Heat then also shifts their frequencies, which is left out, and can change the value by a third or more.", "A separate calculation of its harmonic spectrum, by frozen waves, found no imaginary mode at its own wavevectors.", "The remaining notes are on the crystal's structure and ground state.", "The crystal's relaxation moved far from the starting structure.", "The crystal's relaxation began in space group C2/m with 12 atoms in the primitive cell, and ended within 0.03 Å of the higher symmetry of space group R-3m.", "The magnetic order is undecided, since the lowest states are too close to rank with confidence.", "The ground state's Fermi level lies about 0.3 eV below a gap of about 1.1 eV, with 2 holes between them for every 24 atoms."]}, "run_times": {"this_property": ["Drawing of randomly displaced supercells: 2 s on 4 vCPUs (AMD EPYC).", "r²SCAN+rVV10 single point, 50 runs (spin-polarised): from 39 s (72 atoms, 2×2×2 k-mesh) to 7.0 min (120 atoms, 30 k-points) on 16 vCPUs (AMD EPYC), summing to 1.7 h.", "phono3py and FourPhonon, phonon Boltzmann transport with three-phonon scattering and randomly sampled four-phonon processes, after a fit of force constants to given forces (12 atoms, 729 three-phonon q-points): 3.7 min on 16 vCPUs (AMD EPYC).", "Together these used 28 vCPU-hours."]}}